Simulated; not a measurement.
{"formula": "C10H8N4I4", "space_group": "P-1", "property": "refractive index and optical absorption", "method": {"name": "r²SCAN+rVV10 by independent particles, moved to HSE06's gap, without excitons, local fields, phonons or spin–orbit coupling", "program": "dft", "known_error": "In our tests on three crystals of molecules or rare-gas atoms the refractive index was 6 to 9% too high, partly because their relaxed cells are denser than the measured ones."}, "notes": ["Local fields, which are strong in a molecule or a molecular ion, would lower the index most along its bonds, and can halve the birefringence. If p, d or f levels of I form a band edge, spin–orbit coupling mixes them, which can brighten a weak or forbidden transition, though not one that parity forbids, and can shrink the spread between polarisations.", "The onsets rest on HSE06's gap, which is too narrow in such crystals, and leave out excitons, which lower a real edge and so take back much of that error, or reverse it. In our two tests, that gap lay 0.3 and 0.4 eV above the measured edge of absorption.", "Coordinates of k are in the reciprocal axes of the conventional cell.", "The remaining notes are on the crystal's structure and ground state.", "With spin–orbit coupling a gap in r²SCAN+rVV10 is usually too narrow, so it needn't be nearer the real one than the gap without."], "caution": "Some of these results are doubtful; see the notes after them.", "values": {"refractive_index_at_long_wavelengths": 2.13, "electronic_permittivity": 4.76, "refractive_index_at_589_nm": 2.4, "refractive_index_at_589_nm_by_polarisation": {"at 27° from b": 1.76, "at 21° from c": 2.04, "at 36° from a": 3.39}, "birefringence_at_long_wavelengths": 1.086, "birefringence_at_589_nm": 1.627, "abbe_number": null, "onset_of_direct_absorption_at_1_per_μm_eV": 1.99, "onset_above_band_gap_eV": 0.0, "onset_of_direct_absorption_at_10_per_μm_eV": 2.33, "direct_absorption_at_589_nm_per_μm": 4.2, "efficiency_of_an_ideal_solar_cell_0.5_μm_thick_by_direct_absorption_percent": 22.4}, "structure": {"cell": {"a": 6.541, "b": 7.204, "c": 8.904, "alpha": 68.2, "beta": 84.04, "gamma": 81.78}, "sites": [["C", "2i", 0.0528, 0.3072, 0.2327], ["C", "2i", 0.0854, 0.6994, 0.5144], ["C", "2i", 0.0932, 0.192, 0.5584], ["C", "2i", 0.2354, 0.1978, 0.2957], ["C", "2i", 0.2556, 0.1398, 0.4622], ["H", "2i", 0.0272, 0.3554, 0.105], ["H", "2i", 0.1071, 0.148, 0.6875], ["H", "2i", 0.2172, 0.6556, 0.4453], ["H", "2i", 0.3593, 0.1593, 0.2182], ["N", "2i", 0.1025, 0.6431, 0.6737], ["N", "2i", 0.4341, 0.0327, 0.5433], ["I", "2i", 0.2472, 0.8284, 0.0569], ["I", "2i", 0.4012, 0.429, 0.7964]], "relaxed_in": "r²SCAN+rVV10", "starting_structure": "a measured one from the Crystallography Open Database"}, "ground_state": {"method": "r²SCAN+rVV10", "program": "dft", "energy_above_hull_meV_per_atom": 314, "magnetic_order": "none"}, "notes_on_the_results": {"notes": ["Every transition is moved up by 0.77 eV, which makes the least direct gap 1.99 eV, as in HSE06. That is also its band gap.", "The transition across r²SCAN+rVV10's least direct gap, at the zone-boundary point k = (0, 0, 0.5), is weak: its Kane energy 2|p|²/m is 0.29 eV, as a mean over polarisations. The first transition at that point whose mean Kane energy is 1 eV or more lies 2.10 eV higher.", "Some polarisation reaches 1 per μm at 1.99 eV, and at 2.44 eV all of them do, a spread of 0.44 eV. The first polarisation lies at 48° from a and the last at 44° from c, 81° apart.", "Up to 9 eV, the mean ε₂, smoothed by 0.1 eV, has 5 peaks, of which the lowest in energy and the most prominent are 2.0 at 2.4 eV, 18 at 4.2 eV, 3.4 at 5.7 eV and 4.3 at 8.7 eV.", "Light of 589 nm lies above the direct gap, so the index there is the real part of a complex one, which we haven't tested and which can change fast with the wavelength. The mean index doesn't rise from 656 nm to 486, where it is 2.36 and 2.18, so it has no Abbe number.", "The mean indices, the absorption, its onsets and the efficiency are from n and k averaged over the three principal polarisations, whose permittivities are the eigenvalues of the complex tensor. The electronic permittivity is the mean of those eigenvalues in the static limit, and so needn't be the mean index squared. At 589 nm the three polarisations have indices of 1.78, 2.03 and 3.39, and coefficients 4πk/λ of 0.94, 2.9 and 8.7 per μm. The principal polarisations aren't all linear here, so their indices differ from those of linear ones, which give the birefringence. The onsets that are given for single polarisations are for linear ones, which needn't be these. Where the polarisations differ much, a real film or powder can be far from their mean, depending on its grains' size and orientation.", "Sunlight (AM1.5G) offers 14.7 mA/cm² above the band gap of 1.99 eV, of which a film 500 nm thick on a mirror, with no reflection at its front, absorbs 14.4. With only the radiative loss of a perfect absorber with that gap, a film's efficiency would be 22.4%.", "Spin–orbit coupling, which is left out, narrows the least direct gap by 0.22 eV, and may move the onsets by as much. The absorption at 589 nm could then be much stronger.", "The remaining notes are on the crystal's structure and ground state.", "Its volume ends 6% smaller than in the measured structure from which it began. The calculation leaves out thermal and zero-point expansion.", "In our tests on crystals of molecules, so narrow a gap in r²SCAN+rVV10 was typically 25 to 40% narrower than HSE06's, which may itself be too narrow."]}, "run_times": {"this_property": ["HSE06 single point with band energies (26 atoms, 45 k-points, bands at 7 k-points): 37 s on 32 vCPUs (Intel Xeon).", "r²SCAN+rVV10 single point with independent-particle optics (26 atoms, 48 k-points, 149 bands, k·p interpolation between the k-points): 96 s on 16 vCPUs (Intel Xeon).", "r²SCAN+rVV10 single point with independent-particle optics (26 atoms, 48 k-points, 1 k-point for the optics, 34 empty bands): 18 s on 16 vCPUs (Intel Xeon).", "Together these used 50 vCPU-minutes."]}}